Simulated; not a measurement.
{"conductor": "MoSi2 (C11b)", "space_group": "I4/mmm (139)", "shape": "a free-standing (110) film", "atoms_in_the_bare_cut's_repeat": "Mo5Si10", "cover_on_the_upper_face": "O", "nominal_thickness_nm_at_r²SCAN's_lattice": 1.13, "series": ["The (110) films of MoSi2 (C11b), with O on the upper face", "Covers on the 1.13 nm (110) film of MoSi2 (C11b)"], "about": "The ballistic conductance counts the channels that are open along the current, with the atoms at rest. It's the most that this perfect periodic structure could pass, with ideal contacts, and isn't a resistivity: a real line conducts far less once it's longer than a mean free path, and roughness can scatter its surface's states most.", "method": "Plane-wave PAW DFT in VASP, in r²SCAN, PBEsol and RPBE, at 450 eV, with the datasets O, Si and Mo_pv, about 13 Å of vacuum and no dipole correction. The structure is r²SCAN's, and in PBEsol and RPBE it's scaled evenly to that method's own bulk volume, without being relaxed again. The self-consistent run, which gives the work function, has a Gaussian smearing of 0.06 eV, and k-points that span 60 Å or more. In its fixed potential we took the bands and their slopes at 562 k-points in r²SCAN, on a mesh that is 2 times as fine near the Fermi level. Our own script then continued each level linearly across its cell of that mesh, found the chemical potential at 300 K, and averaged the number of open channels over the electrons' energies. The bulk's values are calculated likewise, along the same direction. The nominal thickness is that of a layer that holds the conductor's atoms at the bulk's mean volume for an atom. The adsorption energy is over the bare film and half of a molecule of O2, at 0 K and with no zero-point energy, so a negative one binds. 1 fΩ m² is 10⁻¹⁵ Ω m², and one quantum is 77.5 µS.", "structure_found_by": "It's a flat cut through the crystal. It keeps r²SCAN's bulk lattice along its plane, in the shortest repeat. PBEsol relaxed all its atoms, both as cut and from a shaken start with no symmetry. The shaken one ended no lower, to within 6 meV, so r²SCAN then relaxed the other. Longer repeats and other packings weren't searched, so it needn't be the lowest form, and a real film might reconstruct or break up. One O atom in each repeat was then set on the upper face at 6 places in turn, and the whole film was shaken and relaxed in PBEsol. Those ended up to 0.93 eV apart, and r²SCAN relaxed the lowest, in any symmetry that it nearly had and that cost it no energy. It did the same for the next that was over 0.02 eV higher, and this is the lower of the two. Other coverages, other orders and starts beneath the face weren't tried. The cover has one atom in each repeat of the bare film, or 5.6 per nm². It's perfectly ordered, so it changes the bands but scatters nothing. Its atoms lie 4.5 Å apart, in rows that are 3.9 Å apart and run at 60° to [1-1-1] and 60° to [1-10]. r²SCAN's relaxation has 0.1 eV of smearing, and k-points that span 40 Å or more. With those it also tried a start with parallel moments and one with mixed signs. No moment of 0.1 μB stayed that lowers the cell by 3 meV, so the final runs start with no spin.", "tests": "Our sums gave free electrons' exact conductance within 1% in one, two and three dimensions, but they can miscount at a node or a small gap, usually upwards, unless the mesh there is very fine. Several metals' bulk conductances are within about 1% of those that a second code, our DFT code, gave by another method, and CoSi's and CuAl2's within 3%. A finer mesh moved most tested bulks' by at most about 1%. In seven films, of Cu, Ru, Mo, NiAl, MoP, CoSi and NbAs, a cutoff of 600 eV, 5 Å more vacuum, denser k-points or a finer mesh for the bands moved r²SCAN's conductance by at most 1.1%, its excess energy by 0.4% and its work function by 0.03 eV (0.7%). ", "lab_check": "The conductance hasn't been checked against measurements. The work functions missed our check, on 24 clean faces of ten elements, in films of 1.5 nm or more, against Derry, Kern and Worth's recommended values (as arXiv:1902.07811 quotes them). On average r²SCAN's were 0.28 eV (5.9%) off, PBEsol's 0.20 eV (4.2%) and RPBE's 0.41 eV (8.7%), mostly too low, where our mark was 5%. Their changes between faces were 38 to 43% off, against a mark of 35%, though about 89% had the right sign.", "results": {"r²SCAN": {"ballistic_conductance_along": {"[1-1-1]": {"in_quanta_of_2e2_over_h_per_nm_of_width": 3.64, "per_area_of_the_cross_section_per_fOhm_m2": 0.249, "the_bulk's_per_fOhm_m2": 0.135, "over_the_bulk's": 1.84, "over_the_bare_film's": 0.793, "quanta_with_the_chemical_potential_shifted_by_eV": {"-0.2": 3.22, "-0.1": 2.81, "+0.1": 5.04, "+0.2": 5.53}, "conductivity_over_the_bulk's_if_all_states_had_one_lifetime": 1.05}, "[1-10]": {"in_quanta_of_2e2_over_h_per_nm_of_width": 3.84, "per_area_of_the_cross_section_per_fOhm_m2": 0.263, "the_bulk's_per_fOhm_m2": 0.113, "over_the_bulk's": 2.33, "over_the_bare_film's": 0.687, "quanta_with_the_chemical_potential_shifted_by_eV": {"-0.2": 2.83, "-0.1": 2.57, "+0.1": 5.68, "+0.2": 5.72}, "conductivity_over_the_bulk's_if_all_states_had_one_lifetime": 1.38}}, "density_of_states_at_the_chemical_potential_per_eV_and_atom_of_the_conductor": 0.26, "the_bulk's_density_of_states": 0.0679, "mean_of_the_two_faces'_work_functions_eV": 4.34, "adsorption_energy_eV_per_atom": -3.22}, "PBEsol": {"lengths_scaled_by": 0.9975, "ballistic_conductance_along": {"[1-1-1]": {"in_quanta_of_2e2_over_h_per_nm_of_width": 4.23, "per_area_of_the_cross_section_per_fOhm_m2": 0.29, "the_bulk's_per_fOhm_m2": 0.156, "over_the_bulk's": 1.86, "over_the_bare_film's": 0.847, "quanta_with_the_chemical_potential_shifted_by_eV": {"-0.2": 4.16, "-0.1": 3.27, "+0.1": 5.65, "+0.2": 6.13}, "conductivity_over_the_bulk's_if_all_states_had_one_lifetime": 1.09}, "[1-10]": {"in_quanta_of_2e2_over_h_per_nm_of_width": 4.51, "per_area_of_the_cross_section_per_fOhm_m2": 0.309, "the_bulk's_per_fOhm_m2": 0.122, "over_the_bulk's": 2.54, "over_the_bare_film's": 0.76, "quanta_with_the_chemical_potential_shifted_by_eV": {"-0.2": 3.4, "-0.1": 2.93, "+0.1": 6.12, "+0.2": 6.01}, "conductivity_over_the_bulk's_if_all_states_had_one_lifetime": 1.55}}, "density_of_states_at_the_chemical_potential_per_eV_and_atom_of_the_conductor": 0.294, "the_bulk's_density_of_states": 0.0801, "mean_of_the_two_faces'_work_functions_eV": 4.47, "adsorption_energy_eV_per_atom": -3.25}, "RPBE": {"lengths_scaled_by": 1.0085, "ballistic_conductance_along": {"[1-1-1]": {"in_quanta_of_2e2_over_h_per_nm_of_width": 3.88, "per_area_of_the_cross_section_per_fOhm_m2": 0.263, "the_bulk's_per_fOhm_m2": 0.145, "over_the_bulk's": 1.81, "over_the_bare_film's": 0.809, "quanta_with_the_chemical_potential_shifted_by_eV": {"-0.2": 4.03, "-0.1": 3.06, "+0.1": 5.29, "+0.2": 5.82}, "conductivity_over_the_bulk's_if_all_states_had_one_lifetime": 1.04}, "[1-10]": {"in_quanta_of_2e2_over_h_per_nm_of_width": 4.07, "per_area_of_the_cross_section_per_fOhm_m2": 0.276, "the_bulk's_per_fOhm_m2": 0.116, "over_the_bulk's": 2.38, "over_the_bare_film's": 0.719, "quanta_with_the_chemical_potential_shifted_by_eV": {"-0.2": 3.33, "-0.1": 2.72, "+0.1": 5.75, "+0.2": 5.69}, "conductivity_over_the_bulk's_if_all_states_had_one_lifetime": 1.42}}, "density_of_states_at_the_chemical_potential_per_eV_and_atom_of_the_conductor": 0.289, "the_bulk's_density_of_states": 0.0802, "mean_of_the_two_faces'_work_functions_eV": 4.27, "adsorption_energy_eV_per_atom": -2.81}}, "agreement_on_the_conductance_per_area": {"[1-1-1]": {"range_across_methods_as_percent_of_their_mean": 15, "it_is": "above the bulk's in every method"}, "[1-10]": {"range_across_methods_as_percent_of_their_mean": 16, "it_is": "above the bulk's in every method"}}, "inside_the_film": {"about": "In r²SCAN. The shares of the conductance along [1-1-1] weigh each state by its projections on the atoms' spheres, which favour d orbitals.", "layers": 5, "spacings_of_the_top_layers_in_the_bulk_and_here_A": [[2.265, 2.228], [2.265, 2.265], [2.265, 2.272]], "the_cover": {"atoms_per_nm2": 5.6, "height_over_the_conductor's_highest_atom_A": 1.18, "bonds_within_1.25_times_its_shortest_A": {"Si": [1.81, 1.81], "Mo": [2.23]}, "percent_of_the_conductance": 3.3}, "percent_of_the_conductance_by_layer_from_the_top": [["MoSi2", 27.0], ["MoSi2", 7.4], ["MoSi2", 6.0], ["MoSi2", 7.0], ["MoSi2", 49.4]]}, "structure_in_r²SCAN": {"repeat_A": [[4.5187, 0.0, 0.0], [2.2478, 3.9199, 0.0]], "currents'_directions": {"[1-1-1]": [1.0, 0.0, 0.0], "[1-10]": [0.501, -0.865, 0.0]}, "atoms_A": [["Si", 4.458, 2.598, 7.545], ["Si", 2.256, 1.322, 7.545], ["Mo", -0.026, 0.0, 7.624], ["Si", 1.085, 0.645, 9.777], ["Si", 5.628, 3.277, 9.777], ["Mo", 3.356, 1.961, 9.82], ["Si", 4.476, 2.612, 12.062], ["Si", 2.234, 1.314, 12.062], ["Mo", -0.028, 0.002, 12.064], ["Si", 1.075, 0.657, 14.328], ["Si", 5.622, 3.292, 14.328], ["Mo", 3.348, 1.975, 14.327], ["Si", 4.538, 2.511, 16.583], ["Si", 2.291, 1.209, 16.583], ["Mo", 0.017, -0.074, 16.5], ["O", 3.184, 2.259, 17.762]]}, "run_times": ["r²SCAN relaxation of a bulk crystal, in VASP, 2 runs (3 atoms): 66 to 120 s each on 16 vCPUs (AMD EPYC).", "r²SCAN bands of a bulk crystal, in VASP (3 atoms): 1,870 s on 32 vCPUs (AMD EPYC).", "PBEsol relaxation of a bulk crystal, in VASP, 2 runs (3 atoms): 22 to 82 s each on 16 vCPUs (AMD EPYC).", "PBEsol bands of a bulk crystal, in VASP (3 atoms): 636 s on 32 vCPUs (AMD EPYC).", "RPBE relaxation of a bulk crystal, in VASP, 2 runs (3 atoms): 21 to 88 s each on 16 vCPUs (AMD EPYC).", "RPBE bands of a bulk crystal, in VASP (3 atoms): 575 s on 32 vCPUs (AMD EPYC).", "PBEsol relaxation of a film, in VASP, 10 runs (15 to 16 atoms): 114 to 2,447 s each on 16 vCPUs (AMD EPYC, Intel Xeon).", "r²SCAN relaxation of a film, in VASP, 3 runs (15 to 16 atoms): 746 to 1,704 s each on 16 vCPUs (AMD EPYC, Intel Xeon).", "r²SCAN single point of a film, in VASP, 7 runs (15 to 16 atoms): 470 to 3,243 s each on 16 vCPUs (AMD EPYC, Intel Xeon).", "r²SCAN bands of a film, in VASP, 2 runs (15 to 16 atoms): 5,266 to 7,059 s each on 16 vCPUs (AMD EPYC).", "r²SCAN single point of a bulk crystal, in VASP (3 atoms): 159 s on 16 vCPUs (Intel Xeon).", "PBEsol bands of a film, in VASP, 2 runs (15 to 16 atoms): 2,489 to 2,548 s each on 16 vCPUs (AMD EPYC, Intel Xeon).", "PBEsol single point of a bulk crystal, in VASP (3 atoms): 127 s on 16 vCPUs (AMD EPYC).", "RPBE bands of a film, in VASP, 2 runs (15 to 16 atoms): 3,427 to 4,010 s each on 16 vCPUs (AMD EPYC, Intel Xeon).", "RPBE single point of a bulk crystal, in VASP (3 atoms): 90 s on 16 vCPUs (Intel Xeon).", "r²SCAN relaxation of a molecule, in VASP, 2 runs (2 atoms): 24 to 63 s each on 16 vCPUs (AMD EPYC).", "r²SCAN single point of a molecule, in VASP (2 atoms): 34 s on 16 vCPUs (AMD EPYC).", "PBEsol single point of a film, in VASP (15 atoms): 172 s on 16 vCPUs (AMD EPYC).", "PBEsol relaxation of a molecule, in VASP, 2 runs (2 atoms): 14 to 30 s each on 16 vCPUs (AMD EPYC).", "PBEsol single point of a molecule, in VASP (2 atoms): 14 s on 16 vCPUs (AMD EPYC).", "RPBE single point of a film, in VASP (15 atoms): 250 s on 16 vCPUs (AMD EPYC).", "RPBE relaxation of a molecule, in VASP, 2 runs (2 atoms): 17 to 28 s each on 16 vCPUs (AMD EPYC).", "RPBE single point of a molecule, in VASP (2 atoms): 13 s on 16 vCPUs (AMD EPYC)."]}